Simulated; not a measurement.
{"molecule": "Mn(OH)(hfac)", "what": "How (hexafluoroacetylacetonato)(hydroxo)manganese ionises, takes up an electron and breaks into ions, in the gas", "formula": "C5H2F6MnO3", "ligands": {"OH": "hydroxo", "hfac": "hexafluoroacetylacetonato"}, "about": "Each species is calculated as one molecule in vacuum, in its lowest form found. Molecules are chosen to fill series, and some have never been made.", "series": ["The ions of M(OH)(hfac), in the gas", "The ions of Mn(OH)X, in the gas", "Ions by the loss of OH from M(OH)(hfac), in the gas", "Ions by the loss of OH from Mn(OH)X, in the gas", "Ions by the loss of hfac from M(OH)(hfac), in the gas", "Ions by the loss of X from Mn(OH)X, in the gas"], "method": {"program": "PySCF 2.15.1, with density fitting. Our own code converges most of its orbitals, by direct minimisation, moves the atoms, and does some of its sums in a faster order.", "structures": "Relaxed in ωB97X-D3(BJ) and def2-TZVP (def2-SVP on C and H past 12 atoms), with core potentials beyond Kr, and with diffuse s and p functions for an anion. Differences of its forces gave the harmonic vibrations. Hirshfeld's charges and spins rest on spherical, spin-restricted Hartree–Fock atoms in their ground configurations, with fractional fillings.", "search": "A neutral's shapes, conformers and spins were searched with the learned potential OrbMol-v2, and then with DFT. Each ion was relaxed in its likely spins, first in def2-SVP, from the neutral's structure, from forms that the potential proposed and, with up to 8 atoms, from stretched and bent ones. It's the lowest form that any start reached, even if its bonds changed. Other isomers weren't searched for, and may lie lower.", "energies": "Differences of single points on those structures, with all electrons and scalar relativity (X2C), in x2c-TZVPPall with diffuse s, p and d functions (on H, x2c-TZVPall with a diffuse s). Each electronic state is the lowest found in ωB97X-D3(BJ), and the other methods start from it. Open shells are unrestricted, and so is a singlet where that was found to lower it. The main method is ωB97M-V, whose VV10 term is added after convergence, and B2GP-PLYP is a double hybrid. Each species has the spin that is lowest in ωB97M-V, unless all three other functionals put another lower. PBE0, and r²SCAN more so, tend to spread a hole or an extra electron too widely, which makes such ions too stable. An anion counts only if it holds its electron, in ωB97M-V and at its own structure, since the energy of one that doesn't depends on the basis.", "shared_terms": "Every method's value includes the same spin–orbit shift, from two-component X2C with Boettger's screening, in a split-valence basis, with 30% exact and 70% non-collinear Slater exchange, whose spin part is scaled where a transition metal's spin would otherwise change. In tests that scaling itself lowered a state by up to 0.14 eV (2% of an ionisation energy), and which states had it isn't recorded. The shift can also miss much of a degenerate level's lowering, which matters most in small radicals of heavy metals. Adiabatic values and thresholds are for 0 K, with the same unscaled zero-point energies. Vertical ones have none. An affinity is positive where the anion lies below the neutral.", "neutrals_whose_search_was_refined_in_PBE0-D3(BJ)_in_dft": ["Mn(OH)(hfac)", "Mn(hfac)", "OH", "hfac"]}, "checks_against_measurements": ["On 24 measured vertical ionisation energies of transition metals' compounds (d⁰ and d¹⁰ halides and oxides, metallocenes and two carbonyls), ωB97M-V is off by a mean of 0.22 eV (2.3%), which passes the limit of 5% that was set beforehand, as do its trends. It had no case like this one, so this counts as unchecked.", "On 23 measured adiabatic ionisation energies of transition metals' compounds (small oxides, carbonyls, Cp compounds and three monofluorides), ωB97M-V is off by a mean of 0.22 eV (2.9%), which passes the limit of 5% that was set beforehand, as do its trends. It had no case like this one, so this counts as unchecked.", "On 36 measured adiabatic electron affinities of transition metals' compounds (mostly oxides and carbonyls, with only two halides), ωB97M-V is off by a mean of 0.20 eV (9.8%), which passes the limit of 12% that was set beforehand, as do its trends. It had no case like this one, so this counts as unchecked.", "On 14 measured vertical detachment energies (two thirds of them of metal halides' closed-shell anions), ωB97M-V is off by a mean of 0.13 eV (2.7%), but that is too few to judge. It gave no value for 1 more. Its mean signed error is -2.0%, and its largest is 0.22 eV. Its differences between related molecules are 17% off, and 5 of the 5 that are clearly not zero have the right sign. The other methods' mean errors are PBE0-D3(BJ) 11.1% on 14, r²SCAN-D4 15.0% on 14, B2GP-PLYP-D3(BJ) 5.4% on 14, CCSD(T) 1.2% on 14.", "On 16 measured thresholds of dissociative ionisation (of halomethanes, three hydrides and three carbonyls), ωB97M-V is off by a mean of 0.25 eV (2.1%), which passes the limit of 3% that was set beforehand, as do its trends. It had no case like this one, so this counts as unchecked.", "Vertical affinities and the other thresholds have no check of their own."], "check_of_the_search": "120 of these molecules, of up to 25 atoms, were drawn at random and calculated again from other starts, with twice the search. Of 63 main-group ones, 59 kept their ionisation energies and adiabatic affinity within 0.05 eV (about 0.5% of an ionisation energy), and in 1 a value changed by over 0.2 eV or only one search found the ion. Of 57 with a transition metal, 54 kept their ionisation energies and adiabatic affinity within 0.05 eV (about 0.5% of an ionisation energy), and in none a value changed by over 0.2 eV or only one search found the ion.", "check_in_a_second_code": "Psi4 1.11 repeated ωB97M-V's single points for 56 small molecules drawn at random, from its own first guess and with no search for the electronic state. Of 99 adiabatic ionisation energies and affinities, 88 agree within 0.02 eV (about 0.2% of an ionisation energy, or 1% of an affinity), and 9 differ by over 0.1 eV. In 8 of those Psi4's total energies are the higher, as they would be if it stopped in a higher state. The median difference is 0.3 meV. ", "doubts": ["Some of these results are doubtful; see the notes after them."], "ionisation": {"vertical_ionisation_energy": {"eV": {"ωB97M-V": 9.78, "PBE0-D3(BJ)": 9.43, "r²SCAN-D4": 8.87, "B2GP-PLYP-D3(BJ)": 10.31}, "agreement": "They agree on its sign, and span 1.44 eV (15% of ωB97M-V's).", "of_which_eV": {"spin–orbit": 0.0}}, "adiabatic_ionisation_energy": {"eV": {"ωB97M-V": 8.71, "PBE0-D3(BJ)": 8.52, "r²SCAN-D4": 8.09, "B2GP-PLYP-D3(BJ)": 8.83}, "agreement": "They agree on its sign, and span 0.74 eV (8% of ωB97M-V's).", "of_which_eV": {"zero-point": 0.04, "spin–orbit": 0.0}}, "the_ion's_relaxation_from_the_neutral's_structure_in_ωB97M-V_eV": -1.1, "the_orbital_that_is_emptied_in_ωB97M-V": {"percent_on": {"O 2p": 52, "Mn 3d": 37}, "rms_radius_Å": 1.9, "without_that_electron_it_is_a": "quintet"}}, "attachment": {"vertical_electron_affinity": {"eV": {"ωB97M-V": 1.5, "PBE0-D3(BJ)": 1.59, "r²SCAN-D4": 1.63, "B2GP-PLYP-D3(BJ)": 1.37}, "agreement": "They agree on its sign, and span 0.26 eV (17% of ωB97M-V's).", "of_which_eV": {"spin–orbit": 0.0}}, "adiabatic_electron_affinity": {"eV": {"ωB97M-V": 2.04, "PBE0-D3(BJ)": 2.08, "r²SCAN-D4": 2.17, "B2GP-PLYP-D3(BJ)": 1.92}, "agreement": "They agree on its sign, and span 0.25 eV (12% of ωB97M-V's).", "of_which_eV": {"zero-point": 0.08, "spin–orbit": 0.0}}, "anion's_vertical_detachment_energy": {"eV": {"ωB97M-V": 2.5, "PBE0-D3(BJ)": 2.55, "r²SCAN-D4": 2.51, "B2GP-PLYP-D3(BJ)": 2.35}, "agreement": "They agree on its sign, and span 0.20 eV (8% of ωB97M-V's).", "of_which_eV": {"spin–orbit": 0.0}}, "the_ion's_relaxation_from_the_neutral's_structure_in_ωB97M-V_eV": -0.46, "the_extra_electron's_orbital_in_the_relaxed_anion_in_ωB97M-V": {"percent_on": {"C 2p": 62, "O 2p": 24, "Mn 3d": 5, "F 2p": 4, "beyond the free atoms' filled and partly filled shells": 4}, "rms_radius_Å": 2.0, "without_that_electron_it_is_a": "sextet"}}, "breaking": {"a_threshold_is": "The least energy that an electron has to bring, for two parts at rest in their lowest forms. An ion can appear later than that, since no barrier or rate of breaking is calculated, and attachment happens only at the molecule's resonances, which aren't calculated either. A negative threshold means that the step gives out energy. To break a bond into neutrals or an ion pair, an electron usually has to excite the molecule first, which can take several eV more than the energy given. Only the breaks that are listed were calculated, and another, such as one within a ligand or the loss of H2 or HX, may need less.", "breaks": [{"parts": [{"species": "Mn(hfac)", "name": "(hexafluoroacetylacetonato)manganese", "spins": {"Mn(hfac)": "septet", "Mn(hfac)⁺": "sextet", "Mn(hfac)⁻": "sextet"}, "in_ωB97M-V_eV": {"adiabatic ionisation energy": 6.99, "adiabatic electron affinity": 1.91}}, {"species": "OH", "name": "hydroxyl radical", "spins": {"OH": "doublet", "OH⁺": "triplet", "OH⁻": "singlet"}, "in_ωB97M-V_eV": {"adiabatic ionisation energy": 12.98, "adiabatic electron affinity": 1.7}}], "thresholds": [{"bond dissociation energy at 0 K": "Mn(OH)(hfac) → Mn(hfac) + OH", "eV": {"ωB97M-V": 4.39, "PBE0-D3(BJ)": 4.19, "r²SCAN-D4": 4.21, "B2GP-PLYP-D3(BJ)": 4.3}, "agreement": "They agree on its sign, and span 0.20 eV (5% of ωB97M-V's).", "of_which_eV": {"zero-point": -0.12, "spin–orbit": 0.0}}, {"dissociative ionisation": "e⁻ + Mn(OH)(hfac) → Mn(hfac)⁺ + OH + 2 e⁻", "eV": {"ωB97M-V": 11.38, "PBE0-D3(BJ)": 11.28, "r²SCAN-D4": 11.4, "B2GP-PLYP-D3(BJ)": 11.39}, "agreement": "They agree on its sign, and span 0.12 eV (1% of ωB97M-V's).", "of_which_eV": {"zero-point": -0.1, "spin–orbit": 0.0}, "dissociation_energy_of_Mn(OH)(hfac)⁺_into_these_in_ωB97M-V_eV": 2.66}, {"dissociative ionisation": "e⁻ + Mn(OH)(hfac) → Mn(hfac) + OH⁺ + 2 e⁻", "eV": {"ωB97M-V": 17.36, "PBE0-D3(BJ)": 17.14, "r²SCAN-D4": 17.2, "B2GP-PLYP-D3(BJ)": 17.23}, "agreement": "They agree on its sign, and span 0.22 eV (1% of ωB97M-V's).", "of_which_eV": {"zero-point": -0.16, "spin–orbit": 0.0}, "dissociation_energy_of_Mn(OH)(hfac)⁺_into_these_in_ωB97M-V_eV": 8.65}, {"dissociative attachment": "e⁻ + Mn(OH)(hfac) → Mn(hfac)⁻ + OH", "eV": {"ωB97M-V": 2.48, "PBE0-D3(BJ)": 2.2, "r²SCAN-D4": 2.09, "B2GP-PLYP-D3(BJ)": 2.53}, "agreement": "They agree on its sign, and span 0.44 eV (18% of ωB97M-V's).", "of_which_eV": {"zero-point": -0.19, "spin–orbit": 0.0}, "dissociation_energy_of_Mn(OH)(hfac)⁻_into_these_in_ωB97M-V_eV": 4.51}, {"dissociative attachment": "e⁻ + Mn(OH)(hfac) → Mn(hfac) + OH⁻", "eV": {"ωB97M-V": 2.68, "PBE0-D3(BJ)": 2.61, "r²SCAN-D4": 2.59, "B2GP-PLYP-D3(BJ)": 2.57}, "agreement": "They agree on its sign, and span 0.11 eV (4% of ωB97M-V's).", "of_which_eV": {"zero-point": -0.11, "spin–orbit": 0.0}, "dissociation_energy_of_Mn(OH)(hfac)⁻_into_these_in_ωB97M-V_eV": 4.72}, {"ion pair": "e⁻ + Mn(OH)(hfac) → Mn(hfac)⁺ + OH⁻ + e⁻", "eV": {"ωB97M-V": 9.67, "PBE0-D3(BJ)": 9.71, "r²SCAN-D4": 9.79, "B2GP-PLYP-D3(BJ)": 9.65}, "agreement": "They agree on its sign, and span 0.14 eV (1% of ωB97M-V's).", "of_which_eV": {"zero-point": -0.09, "spin–orbit": 0.0}}]}, {"parts": [{"species": "Mn(OH)", "name": "hydroxomanganese", "spins": {"Mn(OH)": "septet", "Mn(OH)⁺": "sextet", "Mn(OH)⁻": "sextet"}, "in_ωB97M-V_eV": {"adiabatic ionisation energy": 7.36, "adiabatic electron affinity": 1.11}}, {"species": "hfac", "name": "the neutral radical of the hexafluoroacetylacetonato ligand", "spins": {"hfac": "doublet", "hfac⁺": "singlet", "hfac⁻": "singlet"}, "in_ωB97M-V_eV": {"adiabatic ionisation energy, to hfac⁺ (rearranged)": 9.98, "adiabatic electron affinity": 4.0}, "notes": ["hfac⁺ has 1 new C–O contact at a bonding distance (1.57 Å).", "In the search's def2-SVP, the lowest form with the neutral's bonds is a triplet 0.9 eV higher, which may not be a minimum.", "In ωB97M-V the form found of hfac⁺ lies 0.07 eV above CF3C(O)CHCO and CF3⁺, so it's at best metastable, and a loose complex of those would be lower."]}], "thresholds": [{"bond dissociation energy at 0 K": "Mn(OH)(hfac) → Mn(OH) + hfac", "eV": {"ωB97M-V": 4.73, "PBE0-D3(BJ)": 4.6, "r²SCAN-D4": 4.58, "B2GP-PLYP-D3(BJ)": 4.89}, "agreement": "They agree on its sign, and span 0.31 eV (7% of ωB97M-V's).", "of_which_eV": {"zero-point": -0.13, "spin–orbit": 0.0}}, {"dissociative ionisation": "e⁻ + Mn(OH)(hfac) → Mn(OH)⁺ + hfac + 2 e⁻", "eV": {"ωB97M-V": 12.09, "PBE0-D3(BJ)": 12.08, "r²SCAN-D4": 12.14, "B2GP-PLYP-D3(BJ)": 12.34}, "agreement": "They agree on its sign, and span 0.26 eV (2% of ωB97M-V's).", "of_which_eV": {"zero-point": -0.12, "spin–orbit": 0.0}, "dissociation_energy_of_Mn(OH)(hfac)⁺_into_these_in_ωB97M-V_eV": 3.37}, {"dissociative ionisation": "e⁻ + Mn(OH)(hfac) → Mn(OH) + hfac⁺ (rearranged) + 2 e⁻", "eV": {"ωB97M-V": 14.71, "PBE0-D3(BJ)": 14.65, "r²SCAN-D4": 14.65, "B2GP-PLYP-D3(BJ)": 14.85}, "agreement": "They agree on its sign, and span 0.20 eV (1% of ωB97M-V's).", "of_which_eV": {"zero-point": -0.1, "spin–orbit": 0.0}, "dissociation_energy_of_Mn(OH)(hfac)⁺_into_these_in_ωB97M-V_eV": 6.0}, {"dissociative attachment": "e⁻ + Mn(OH)(hfac) → Mn(OH)⁻ + hfac", "eV": {"ωB97M-V": 3.62, "PBE0-D3(BJ)": 3.79, "r²SCAN-D4": 3.84, "B2GP-PLYP-D3(BJ)": 3.95}, "agreement": "They agree on its sign, and span 0.33 eV (9% of ωB97M-V's).", "of_which_eV": {"zero-point": -0.13, "spin–orbit": 0.0}, "dissociation_energy_of_Mn(OH)(hfac)⁻_into_these_in_ωB97M-V_eV": 5.66}, {"dissociative attachment": "e⁻ + Mn(OH)(hfac) → Mn(OH) + hfac⁻", "eV": {"ωB97M-V": 0.73, "PBE0-D3(BJ)": 0.62, "r²SCAN-D4": 0.56, "B2GP-PLYP-D3(BJ)": 0.72}, "agreement": "They agree on its sign, and span 0.17 eV (23% of ωB97M-V's).", "of_which_eV": {"zero-point": -0.12, "spin–orbit": 0.0}, "dissociation_energy_of_Mn(OH)(hfac)⁻_into_these_in_ωB97M-V_eV": 2.76}, {"ion pair": "e⁻ + Mn(OH)(hfac) → Mn(OH)⁺ + hfac⁻ + e⁻", "eV": {"ωB97M-V": 8.08, "PBE0-D3(BJ)": 8.1, "r²SCAN-D4": 8.12, "B2GP-PLYP-D3(BJ)": 8.17}, "agreement": "They agree on its sign, and span 0.09 eV (1% of ωB97M-V's).", "of_which_eV": {"zero-point": -0.11, "spin–orbit": 0.0}}]}], "notes": ["In ωB97M-V the lowest dissociative ionisation here is e⁻ + Mn(OH)(hfac) → Mn(hfac)⁺ + OH + 2 e⁻, at 11.38 eV. It's the lowest in the other methods too.", "In ωB97M-V the lowest dissociative attachment here is e⁻ + Mn(OH)(hfac) → Mn(OH) + hfac⁻, at 0.73 eV. It's the lowest in the other methods too."]}, "structures": [{"species": "Mn(OH)(hfac)", "spin": "sextet", "⟨S²⟩_in_ωB97M-V": 8.76, "in_ωB97X-D3(BJ)": {"parts": [{"part": "Mn", "count": 1, "Hirshfeld_charge_e": 0.57, "Hirshfeld_spin": 4.68}, {"part": "OH", "count": 1, "distances_Å": {"Mn–O": 1.836}, "Hirshfeld_charge_e": -0.29, "Hirshfeld_spin": 0.15}, {"part": "hfac", "count": 1, "distances_Å": {"Mn–O": [2.045, 2.055]}, "Hirshfeld_charge_e": -0.28, "Hirshfeld_spin": 0.17}], "angles_degrees": {"O–Mn–O": [87, 132, 141]}, "zero_point_energy_eV": 2.181, "atoms_Å": "Mn 0.000 0.000 0.000; O 0.557 -1.544 0.823; H 0.577 -2.441 0.484; F -0.694 5.357 0.098; C -0.358 4.277 0.821; F 0.891 4.450 1.271; F -1.183 4.212 1.877; C -0.451 2.964 0.005; O -0.068 1.951 0.642; C -0.941 3.018 -1.309; C -1.064 1.862 -2.089; C -1.633 1.984 -3.523; F -2.759 1.262 -3.625; F -0.746 1.509 -4.409; F -1.920 3.250 -3.859; O -0.767 0.680 -1.770; H -1.237 3.976 -1.728"}}, {"species": "Mn(OH)(hfac)⁺", "spin": "quintet", "⟨S²⟩_in_ωB97M-V": 6.06, "spins_relaxed": ["singlet", "triplet", "quintet", "septet"], "starts_relaxed": {"by the learned potential": 52, "by DFT": 8}, "in_ωB97X-D3(BJ)": {"parts": [{"part": "Mn", "count": 1, "Hirshfeld_charge_e": 0.84, "Hirshfeld_spin": 3.79}, {"part": "OH", "count": 1, "distances_Å": {"Mn–O": 1.711}, "Hirshfeld_charge_e": -0.03, "Hirshfeld_spin": 0.09}, {"part": "hfac", "count": 1, "distances_Å": {"Mn–O": [1.842, 1.861]}, "Hirshfeld_charge_e": 0.19, "Hirshfeld_spin": 0.12}], "angles_degrees": {"O–Mn–O": [93, 112, 155]}, "zero_point_energy_eV": 2.216, "atoms_Å": "Mn 0.000 0.000 0.000; O 1.072 0.683 -1.145; H 1.974 0.703 -1.494; F 0.746 -3.499 3.744; C 1.325 -2.835 2.747; F 1.796 -3.699 1.850; F 2.325 -2.097 3.226; C 0.306 -1.898 2.048; O 0.840 -1.227 1.088; C -1.020 -1.842 2.464; C -1.926 -0.995 1.823; C -3.409 -0.917 2.265; F -3.642 -1.733 3.289; F -3.683 0.337 2.622; F -4.178 -1.266 1.234; O -1.644 -0.225 0.842; H -1.352 -2.463 3.295"}}, {"species": "Mn(OH)(hfac)⁻", "spin": "quintet", "⟨S²⟩_in_ωB97M-V": 6.95, "spins_relaxed": ["singlet", "triplet", "quintet", "septet"], "electronic_energies_of_other_low_spins_over_this_one_eV": {"septet": {"ωB97M-V": 0.18, "PBE0-D3(BJ)": 0.19, "r²SCAN-D4": 0.24, "B2GP-PLYP-D3(BJ)": 0.15}}, "starts_relaxed": {"by the learned potential": 34, "by DFT": 6}, "in_ωB97X-D3(BJ)": {"parts": [{"part": "Mn", "count": 1, "Hirshfeld_charge_e": 0.47, "Hirshfeld_spin": 4.6}, {"part": "OH", "count": 1, "distances_Å": {"Mn–O": 1.911}, "Hirshfeld_charge_e": -0.38, "Hirshfeld_spin": 0.12}, {"part": "hfac", "count": 1, "distances_Å": {"Mn–O": [1.969, 1.977]}, "Hirshfeld_charge_e": -1.09, "Hirshfeld_spin": -0.72}], "angles_degrees": {"O–Mn–O": [96, 131, 133]}, "zero_point_energy_eV": 2.102, "atoms_Å": "Mn 0.000 0.000 0.000; O 0.543 -1.683 0.723; H 0.480 -2.476 0.185; F -0.740 5.240 0.039; C -0.343 4.164 0.765; F 0.922 4.439 1.187; F -1.106 4.169 1.893; C -0.431 2.860 0.014; O -0.014 1.831 0.724; C -0.921 2.841 -1.299; C -1.046 1.700 -2.102; C -1.584 1.821 -3.504; F -2.716 1.087 -3.698; F -0.704 1.373 -4.442; F -1.897 3.093 -3.861; O -0.734 0.461 -1.777; H -1.228 3.792 -1.731"}}], "notes_on_the_results": {"doubts": ["In ωB97M-V, Mn(OH)(hfac)⁻ is a mixture of spins (⟨S²⟩ is 6.95, against 6.00 for a pure quintet), and no energy is corrected for that.", "In ωB97M-V, Mn(hfac)⁻ is a mixture of spins (⟨S²⟩ is 9.70, against 8.75 for a pure sextet), and no energy is corrected for that.", "In the reference determinant of B2GP-PLYP-D3(BJ), Mn(OH)(hfac)⁺ at the neutral's structure is a mixture of spins (⟨S²⟩ is 6.89, against 6.00 for a pure quintet), which makes B2GP-PLYP-D3(BJ) less sure.", "In B2GP-PLYP-D3(BJ), Mn(OH)(hfac)⁺ at the neutral's structure slid away from the electronic state that it started in.", "In ωB97M-V, Mn(OH)(hfac)⁻ at the neutral's structure is a mixture of spins (⟨S²⟩ is 6.94, against 6.00 for a pure quintet), and no energy is corrected for that."]}, "run_times": ["ωB97X-D3(BJ) relaxations of a neutral species, with its vibrations, and its single points in four functionals and with spin–orbit coupling, and its ions at that structure, its Hartree–Fock orbitals and its dipole in small fields, in PySCF, 3 runs (14 to 17 atoms): 1,378 to 3,790 s each on 16 vCPUs (AMD EPYC).", "search over the ions' shapes, conformers and spins, with the learned potential OrbMol-v2, 4 runs (3 to 17 atoms): 29 to 116 s each on 4 vCPUs (AMD EPYC).", "ωB97X-D3(BJ) relaxations of a cation, with its vibrations, and its single points in four functionals and with spin–orbit coupling, in PySCF, 3 runs (14 to 17 atoms): 1,197 to 5,264 s each on 16 vCPUs (AMD EPYC, Intel Xeon).", "ωB97X-D3(BJ) relaxations of an anion, with its vibrations, and its single points in four functionals and with spin–orbit coupling, in PySCF, 3 runs (14 to 17 atoms): 806 to 4,500 s each on 16 vCPUs (AMD EPYC).", "ωB97X-D3(BJ) relaxations of a neutral species, with its vibrations, and its single points in four functionals and with spin–orbit coupling, and its ions at that structure, its Hartree–Fock orbitals and its dipole in small fields, in PySCF, 2 runs (2 to 3 atoms): 21 to 216 s each on 4 vCPUs (AMD EPYC).", "ωB97X-D3(BJ) relaxations of a cation, with its vibrations, and its single points in four functionals and with spin–orbit coupling, in PySCF, 2 runs (2 to 3 atoms): 16 to 116 s each on 4 vCPUs (AMD EPYC).", "ωB97X-D3(BJ) relaxations of an anion, with its vibrations, and its single points in four functionals and with spin–orbit coupling, in PySCF, 2 runs (2 to 3 atoms): 16 to 144 s each on 4 vCPUs (AMD EPYC).", "search over shapes, conformers and spins, with the learned potential OrbMol-v2 (3 atoms): 13 s on 4 vCPUs (AMD EPYC)."]}